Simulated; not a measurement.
{"material": "amorphous Zr₅₇Ir₂₆Ta₁₇", "nominal_atomic_percent": {"Ir": 26.0, "Ta": 17.0, "Zr": 57.0}, "how_its_cells_were_made": "The learned potential PET-MAD-S 1.6 cooled 6 melts of about 100 atoms (starting temperature 2500 to 2800 K) at 20 to 22 K/ps, with its pressure corrected to DFT's, to 45% of their starting temperature, and then to 300 K in a few ps. VASP, in r²SCAN at one k-point, without spin, then relaxed each glass's atoms and volume at 0 K. So fast a quench leaves more disorder than a real glass has, and the composition may really crystallise or unmix.", "cell": "Number 3 of 6. One cell's values scatter about the glass's.", "atoms_in_the_cell": {"Ir": 25, "Ta": 17, "Zr": 56}, "structure": {"method": "A learned potential's quench, relaxed in r²SCAN by VASP.", "cubic_cell_side_angstrom": 12.547, "positions_angstrom": {"Ir": [[12.42, 5.56, 8.11], [8.41, 12.21, 6.73], [8.71, 4.99, 5.77], [9.76, 9.04, 6.96], [5.3, 9.7, 12.32], [6.33, 5.87, 4.19], [4.08, 7.12, 3.03], [3.41, 11.65, 9.4], [5.19, 7.85, 8.38], [10.11, 2.42, 10.19], [6.05, 2.64, 8.84], [7.37, 10.63, 2.56], [9.99, 9.5, 11.41], [1.35, 6.42, 12.24], [0.63, 9.58, 2.26], [0.94, 7.44, 9.7], [6.76, 5.31, 0.03], [4.04, 1.49, 0.63], [1.68, 2.73, 11.39], [11.65, 10.99, 9.07], [8.95, 5.81, 10.66], [8.29, 1.16, 12.1], [3.83, 4.3, 8.28], [9.11, 8.05, 2.58], [5.86, 3.2, 4.42]], "Ta": [[11.09, 3.54, 5.86], [9.93, 0.92, 4.94], [7.6, 3.42, 10.76], [8.03, 5.75, 2.18], [12.44, 3.24, 9.28], [3.58, 9.74, 7.18], [0.59, 6.05, 5.42], [2.25, 4.97, 10.27], [1.39, 10.68, 5.09], [3.77, 12.12, 5.5], [11.73, 5.25, 10.97], [5.08, 7.58, 5.78], [1.38, 9.97, 9.49], [11.66, 11.81, 3.42], [12.26, 4.59, 1.14], [5.15, 4.78, 2.19], [2.36, 8.12, 4.83]], "Zr": [[3.44, 5.12, 4.89], [3.27, 1.88, 9.37], [10.32, 12.18, 11.13], [3.01, 11.59, 11.97], [1.63, 12.36, 7.53], [2.56, 4.21, 1.07], [7.75, 10.92, 12.29], [6.19, 4.93, 6.84], [3.8, 2.04, 3.29], [7.87, 2.33, 6.66], [6.7, 9.98, 6.55], [11.59, 8.68, 4.2], [4.78, 9.95, 4.1], [3.44, 8.36, 10.55], [5.52, 12.43, 7.73], [0.66, 0.39, 10.37], [4.37, 2.31, 6.36], [5.76, 10.18, 9.69], [10.59, 6.63, 6.51], [5.71, 5.73, 9.81], [10.96, 1.09, 7.91], [6.6, 0.35, 4.43], [1.19, 6.83, 2.37], [10.31, 10.01, 1.48], [0.36, 8.87, 12.1], [1.33, 1.57, 1.62], [7.87, 7.44, 8.21], [0.44, 8.72, 7.08], [9.48, 3.92, 0.51], [9.08, 10.65, 4.44], [8.91, 10.47, 8.96], [6.59, 2.41, 1.2], [6.3, 8.14, 1.94], [4.73, 3.59, 11.49], [10.74, 5.54, 3.43], [0.67, 1.04, 5.01], [2.45, 11.8, 2.75], [10.53, 6.94, 0.51], [10.85, 7.77, 9.51], [0.92, 3.86, 3.81], [3.15, 9.11, 1.43], [4.22, 6.51, 0.02], [8.4, 3.19, 3.74], [7.57, 7.84, 11.48], [8.1, 7.66, 4.93], [8.05, 0.77, 9.26], [0.01, 11.78, 0.63], [8.95, 0.33, 2.07], [5.28, 11.82, 1.59], [9.59, 4.48, 8.52], [11.21, 2.34, 2.95], [11.7, 2.17, 12.29], [11.4, 11.21, 6.33], [1.54, 3.6, 6.95], [5.73, 0.62, 11.09], [2.74, 6.67, 7.61]]}}, "density": {"method": "The volume that VASP's r²SCAN gave after the learned potential's quench.", "known_error": "Against 31 measured amorphous metals it was 3% high on average, and its root-mean-square error in a change was 9%.", "g_per_cm3": 10.9}, "resistivity": {"method": "Calculated by the Kubo–Greenwood formula, in r²SCAN without spin, by our plane-wave PAW DFT code, at 500 eV on a shifted 3×3×3 mesh. The formula's delta function is broadened to a half-width of 0.1 eV at 1/e of its height. The conductivity is averaged over the axes. The structure is VASP's relaxed one, with no thermal motion, so the temperature enters only by the Fermi function. Spin–orbit coupling, localisation beyond the cell, and a real sample's impurities, voids and surfaces are left out.", "known_error": "It narrowly missed our bar on 93 measured amorphous metals with under 40% of Mn, Fe and Co. It was about 10% low on average, and the root-mean-square error of the logarithm was 26% (32% among films), against 53% for one constant. By a split made afterwards, the 71 that are based on transition metals give 21% against 28%, with 83% of clearly different pairs in the right order, where our bar is 85%. All ten that measure over 300 µΩ cm came out at 0.4 to 0.7 of that. Only one of the 93 held nitrogen, and none was a boride or phosphide of an early transition metal.", "at_300_k_microohm_cm": 164.0, "at_other_broadenings_microohm_cm": {"0.05 eV": 167.0, "0.2 eV": 159.0, "0.4 eV": 151.0}, "notes_on_the_results": {"cautions": ["Among the checked alloys that were calculated at 100 to 200 µΩ cm, one constant did as well as this method (22%), so a small difference from another such alloy may not be real."]}}, "density_of_states": {"method": "Our sums over the same levels, in r²SCAN without spin, by our plane-wave PAW DFT code, each broadened by exp(−x²/s²) with s = 0.15 eV, and counting both spins.", "known_error": "It wasn't checked against measurements. A measured Sommerfeld coefficient is larger than the bare one, by the electrons' coupling to vibrations and spins.", "at_the_fermi_level_per_ev_and_atom": 0.91}, "run_times": ["r²SCAN ground state and Kubo–Greenwood sums in our DFT code (98 atoms): 444 s on 16 vCPUs (AMD EPYC)."]}